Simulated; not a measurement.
{"formula": "K2B2Se7", "space_group": "C2/c", "property": "Bader charges", "method": {"name": "r²SCAN+rVV10, with Bader's analysis of the density", "program": "our DFT code", "known_error": "In our tests on over 100 crystals, our DFT code's and VASP's mean charges of an element differed by 0.01 e in the median, and by about 0.3 e at most, in perchlorates, where our DFT code's match a calculation with all the electrons."}, "notes": ["Sites are numbered by element in the order of the structure's list, and are given only where an element's atoms differ by 0.05 e or more.", "A Bader charge is not an oxidation state: in a salt it's usually smaller, and in an alloy it also counts how the atoms share the space.", "Our own script averages the atoms' charges, and gives any maximum of the density on a bond between two like atoms of a non-metal or metalloid to those atoms.", "The remaining notes are on the crystal's structure and ground state.", "The gap in r²SCAN+rVV10 is typically 20 to 30% too narrow, by our tests."], "structure": {"cell": {"a": 15.481, "b": 7.004, "c": 12.122, "beta": 120.4}, "sites": [["K", "8f", 0.1026, 0.2237, 0.0215], ["B", "8f", 0.1167, 0.2743, 0.348], ["Se", "4e", 0, 0.4643, 0.25], ["Se", "8f", 0.0828, 0.0069, 0.2677], ["Se", "8f", 0.1288, 0.3, 0.5231], ["Se", "8f", 0.2303, 0.3874, 0.3302]], "relaxed_in": "r²SCAN+rVV10", "starting_structure": "a measured one from the Crystallography Open Database"}, "values": {"mean_charges_e": {"K": 0.83, "B": 0.87, "Se": -0.48}, "charges_of_unlike_sites_e": {"Se1": -0.66, "Se2": -0.44, "Se3": -0.47, "Se4": -0.46}, "mean_basin_volumes_Å3": {"K": 21.8, "B": 6.4, "Se": 32.2}}, "ground_state": {"method": "r²SCAN+rVV10", "program": "our DFT code", "energy_above_hull_meV_per_atom": 0, "magnetic_order": "none"}, "run_times": {"this_property": ["Our DFT code, r²SCAN+rVV10 single point with Bader charges (22 atoms, 72 k-points): 31 s on 16 vCPUs (AMD EPYC)."]}}